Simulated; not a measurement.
{"formula": "Na2PtSe2", "space_group": "Cmc2_1", "property": "surface energy and band edges", "of": {"face": "(0 0 1)", "terminations": ["Na, with Se at 0.37 Å beneath it as cut", "NaSe, with Pt at 1.35 Å beneath it as cut"]}, "method": {"name": "r²SCAN on a slab", "program": "dft"}, "notes": ["The cut breaks 15.1 Na–Se (2.95 to 3.20 Å) bonds per nm², for the two new faces together.", "The slab's two sides differ, so its energy and stress are their means, and any pair of numbers is in the order of the terminations.", "The slab is bare and stoichiometric. A learned potential (PET-OMat) chose its cut.", "The values leave out spin–orbit coupling.", "The remaining notes are on the crystal's structure and ground state.", "The gap in r²SCAN is typically 20 to 30% too narrow, by our tests."], "caution": "Some of these results are doubtful; see the notes after them.", "structure": {"cell": {"a": 3.709, "b": 10.748, "c": 11.309}, "sites": [["Na", "4a", 0, 0.0618, 0], ["Na", "4a", 0, 0.3253, 0.2287], ["Pt", "4a", 0, 0.3632, 0.882], ["Se", "4a", 0, 0.0511, 0.2611], ["Se", "4a", 0, 0.2225, 0.503]], "relaxed_in": "r²SCAN", "starting_structure": "a calculated one from the Materials Project", "slab": {"atoms": 20, "thickness_A": 22.6, "surface_cell": {"a": 3.71, "b": 5.69, "gamma": 71.0}}}, "values": {"mean_surface_energy_J_per_m2": null, "ionisation_energy_eV": null, "electron_affinity_eV": null}, "ground_state": {"method": "r²SCAN", "program": "dft", "energy_above_hull_meV_per_atom": 0, "magnetic_order": "none"}, "notes_on_the_results": {"notes": ["As cut, the slab has an electric field inside, from a polar cut or from charge that passes between its sides, and it wasn't relaxed. Another termination of this face needn't have one. Such a field tilts a slab's levels, and makes its energy depend on its thickness. So its figures are unreliable, and none is given as a value.", "The remaining notes are on the crystal's structure and ground state.", "An estimate puts this formula's other structure higher. It rests on a stored DFT result in the DFT code's r²SCAN+rVV10, shifted by a fit to the scale of the DFT code's r²SCAN. Only the shift depends on a structure that a learned potential relaxed."], "on_the_method": {"known_error": "None applies, since it gives no value."}}, "run_times": {"this_property": ["The learned potential PET-OMat, first guess at the structure, which DFT may not use (10 atoms): 6 s on 4 vCPUs (AMD EPYC).", "The learned potential PET-OMat, screening and relaxations of candidate slabs, 3 runs (at most 128 atoms): from 53 s (1 face) to 3.8 min (13 faces) on 16 vCPUs, summing to 6.4 min.", "r²SCAN single point, 7 runs: from 30 s (10 atoms, 60 k-points) to 1.9 min (30 atoms, 10 k-points, cell with vacuum) on 4 vCPUs (Intel Xeon), summing to 7.9 min.", "r²SCAN single point, 10 runs: from 31 s (50 atoms, 12 k-points, cell with vacuum) to 9.5 min (100 atoms, 40 k-points, cell with vacuum) on 16 vCPUs, summing to 21 min.", "r²SCAN relaxation in a fixed cell, 4 runs (cell with vacuum): from 31 s (30 atoms, 10 k-points, 5 steps) to 2.1 min (40 atoms, 12 k-points, 5 steps) on 16 vCPUs (Intel Xeon), summing to 4.3 min.", "r²SCAN single point with band energies, 2 runs (40 atoms, 24 k-points, bands at 21 k-points, cell with vacuum): 85 s to 2.2 min each on 16 vCPUs (Intel Xeon).", "r²SCAN single point with band energies, 2 runs (10 atoms, bands at 1 k-point): 20 s (48 k-points) and 31 s (96 k-points) on 4 vCPUs (Intel Xeon).", "HSE06 single point with band energies (10 atoms, 96 k-points, bands at 4 k-points): 83 s on 16 vCPUs (Intel Xeon).", "HSE06 single point, 2 runs (30 atoms, 10 k-points, cell with vacuum): 1.9 to 3.6 min each on 16 vCPUs (Intel Xeon).", "Together these used 12 vCPU-hours.", "These runs were for 5 cuts of its faces together."]}}